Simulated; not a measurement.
{"formula": "Cs4Th3PuS8", "space_group": "R-3m", "property": "magnetic ground state among collinear orders", "method": {"name": "r²SCAN+rVV10", "program": "dft", "known_error": "On compounds of Ce, Yb and the actinides in our tests, it told rightly whether a magnet has a net moment or is an antiferromagnet in 29 of 41, and gave moments to 30 of 43 that have no magnetic order."}, "notes": ["The moments are spins alone, and a site's is that within a sphere whose radius is about 0.4 of its atom's shortest bond.", "The values with spin–orbit coupling rest on a further run, with no atom moved and the spins started along c. All the others leave it out. A small change in an actinide's spin doesn't show that the coupling matters little.", "A partly filled 5f shell has several states in r²SCAN, and a calculation can end in one that is up to 0.1 eV per atom above the lowest, with another gap and another ranking of the magnetic orders. In our tests, r²SCAN's volumes for metals with moments on plutonium ran from 6% too small to 10% too large.", "The moments on plutonium are the spins alone, without the orbital moment, which opposes the spin and is usually as large or larger. The real moments on plutonium, and their order, may be quite different, and in many such metals they vanish. With five 5f electrons plutonium's real moment is about 1 μB at most, and with six it is zero, so a larger spin here doesn't mean a larger real moment.", "DFT can miss strong correlation in the 5f bands of plutonium, so the real states at the Fermi level may be quite different.", "r²SCAN+rVV10 can give a metal moments that are too large, or that the real one lacks, and can choose the wrong order."], "caution": "Some of these results are doubtful; see the notes after them.", "structure": {"cell": {"a": 8.319, "c": 24.197}, "sites": [["Cs", "3a", 0, 0, 0], ["Cs", "9e", 0.5, 0, 0], ["Th", "9d", 0.5, 0, 0.5], ["Pu", "3b", 0, 0, 0.5], ["S", "6c", 0, 0, 0.2305], ["S", "18h", 0.1644, 0.8356, 0.1036]], "relaxed_in": "r²SCAN+rVV10", "starting_structure": "a calculated one from the Alexandria database"}, "values": {"magnetic_order": "antiferromagnetic", "kind_of_order_is_decided_in_this_method": true, "net_moment_μB_per_formula_unit": 0.0, "site_moments_μB": {"Th": [0.08, -0.08, 0.0], "Pu": [5.09, -5.09]}, "with_spin_orbit": {"sizes_of_spin_moments_μB": {"Pu": 4.87}}, "without_it_on_the_same_k_points": {"sizes_of_spin_moments_μB": {"Pu": 5.08}}, "list_of_orders": [{"order": "the ground state's order (spins opposed in 2/3 of the Pu–Pu pairs at 8.32 Å and 2/3 at 9.39 Å)", "energy_meV_per_magnetic_atom": -14.9}, {"order": "spins opposed in 2/3 of the Pu–Pu pairs at 8.32 Å and 1/3 at 9.39 Å", "energy_meV_per_magnetic_atom": -11.4}, {"order": "parallel spins", "energy_meV_per_magnetic_atom": 0}, {"order": "spins opposed in none of the Pu–Pu pairs at 8.32 Å and all at 9.39 Å", "energy_meV_per_magnetic_atom": 4.4}]}, "ground_state": {"method": "r²SCAN+rVV10", "program": "dft", "energy_above_hull_meV_per_atom": 38}, "notes_on_the_results": {"notes": ["By their coarse meshes of k-points, the list's energies can be several meV off.", "Spins are opposed in 2/3 of the Pu–Pu pairs at 8.32 Å and in 2/3 at 9.39 Å. The spins form alternating (012) layers, 6.2 Å apart. With its spins parallel, the net moment is 6.12 μB per formula unit, which counts the spin outside the spheres too.", "This is the lowest state found from six collinear starts. The list's distances and energies, per Pu, are from rougher runs with fewer k-points, on the structure relaxed from parallel spins. With the full k-points, and relaxed only where that promised a gain, this state lies 16.7 meV per Pu below parallel spins. Relaxing this order promised next to no gain, so its structure is the one to which the parallel start relaxed."]}}